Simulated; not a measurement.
{"formula": "AlCrMoO6", "space_group": "P4_2nm", "property": "a calculation that gave no result", "of": {"calculation": "a switching path"}, "method": {"name": "a switching path, for the crystal as relaxed in r²SCAN+U (U = 1 eV on Cr and 2.7 eV on Mo)", "program": "The DFT code for the ground state"}, "notes": ["The remaining notes are on the crystal's structure and ground state.", "In our tests on oxides, the gap in r²SCAN with a U missed measured ones by 0.5 eV on average, and was about as often too wide as too narrow.", "r²SCAN+U can choose the wrong magnetic order, or give one to a crystal that really has none."], "structure": {"cell": {"a": 4.533, "c": 8.722}, "sites": [["Al", "2a", 0, 0, 0], ["Cr", "2a", 0, 0, 0.3298], ["Mo", "2a", 0, 0, 0.663], ["O", "4c", 0.191, 0.191, 0.8325], ["O", "4c", 0.1969, 0.1969, 0.1598], ["O", "4c", 0.2025, 0.2025, 0.5061]], "relaxed_in": "r²SCAN+U (U = 1 eV on Cr and 2.7 eV on Mo)", "starting_structure": "a calculated one from the Alexandria database"}, "ground_state": {"method": "r²SCAN+U", "program": "dft", "energy_above_hull_meV_per_atom": 33, "magnetic_order": "antiferromagnetic"}, "notes_on_the_results": {"notes": ["The polarisation would be the change from a reference, a non-polar structure halfway to the reversed crystal, and each one that DFT was given couldn't be relaxed, or changed too far as it relaxed. The search found only far references, which take a large shear, or a shift of over 1.2 Å for some atom or 0.56 Å as a root mean square. A real crystal may well not switch by so long a route. Of two far references that were found, DFT was given only the one that a learned potential, PET-OMat, chose after relaxing each itself. No value here is the potential's."]}, "run_times": {"this_calculation": ["The learned potential PET-OMat, screening of polarisation-switching paths (18 atoms, 2 paths): 20 s on 4 vCPUs (AMD EPYC).", "r²SCAN+U relaxation, 2 runs (18 atoms, spin-polarised): 8 s (60 k-points, 2 steps) and 78 s (48 k-points, 29 steps) on 16 vCPUs.", "r²SCAN+U single point (18 atoms, 192 k-points, spin-polarised): 20 s on 16 vCPUs (AMD EPYC).", "Together these used 30 vCPU-minutes."]}}